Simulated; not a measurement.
{"formula": "Sn2Te3", "space_group": "Pnma", "property": "Bader charges", "method": {"name": "r²SCAN+rVV10, with Bader's analysis of the density", "program": "our DFT code", "known_error": "In our tests on over 100 crystals, our DFT code's and VASP's mean charges of an element differed by 0.01 e in the median, and by about 0.3 e at most, in perchlorates, where our DFT code's match a calculation with all the electrons."}, "notes": ["Sites are numbered by element in the order of the structure's list, and are given only where an element's atoms differ by 0.05 e or more.", "A Bader charge is not an oxidation state: in a salt it's usually smaller, and in an alloy it also counts how the atoms share the space.", "Our own script averages the atoms' charges, and gives any maximum of the density on a bond between two like atoms of a non-metal or metalloid to those atoms.", "Electrons between the atoms, as in an electride, count as an atom's unless the density has a maximum there.", "The values leave out spin–orbit coupling."], "caution": "The crystal's structure or ground state is in some doubt; see the notes after the results.", "values": {"mean_charges_e": {"Sn": 0.7, "Te": -0.47}, "charges_of_unlike_sites_e": {"Te1": -0.53, "Te2": -0.59, "Te3": -0.27}, "mean_basin_volumes_Å3": {"Sn": 26.3, "Te": 38.3}}, "structure": {"cell": {"a": 9.668, "b": 4.292, "c": 16.143}, "sites": [["Sn", "4c", 0.0138, 0.25, 0.2051], ["Sn", "4c", 0.3013, 0.25, 0.9322], ["Te", "4c", 0.0024, 0.25, 0.3926], ["Te", "4c", 0.1919, 0.25, 0.7658], ["Te", "4c", 0.3897, 0.25, 0.5045]], "relaxed_in": "r²SCAN+rVV10", "starting_structure": "a guess, made by putting other elements into another crystal's structure, and relaxing or resizing it with learned potentials"}, "ground_state": {"method": "r²SCAN+rVV10", "program": "our DFT code", "energy_above_hull_meV_per_atom": 42, "magnetic_order": "none"}, "notes_on_the_results": {"notes": ["The remaining notes are on the crystal's structure and ground state.", "Another structure of this formula, one from Alexandria in space group R-3m, lies 42 meV per atom below the crystal."]}, "run_times": {"this_property": ["Our DFT code, r²SCAN+rVV10 single point with Bader charges (20 atoms, 162 k-points): 37 s on 16 vCPUs (AMD EPYC)."]}}